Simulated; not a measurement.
{"formula": "KH2PO4", "space_group": "P-1", "property": "Bader charges", "method": {"name": "r²SCAN, with Bader's analysis of the density", "program": "our DFT code", "known_error": "In our tests on over 100 crystals, our DFT code's and VASP's mean charges of an element differed by 0.01 e in the median, and by about 0.3 e at most, in perchlorates, where our DFT code's match a calculation with all the electrons."}, "notes": ["Sites are numbered by element in the order of the structure's list, and are given only where an element's atoms differ by 0.05 e or more.", "A Bader charge is not an oxidation state: in a salt it's usually smaller, and in an alloy it also counts how the atoms share the space.", "Our own script averages the atoms' charges, and gives any maximum of the density on a bond between two like atoms of a non-metal or metalloid to those atoms.", "The remaining notes are on the crystal's structure and ground state.", "The gap in r²SCAN is typically 20 to 30% too narrow, by our tests."], "values": {"mean_charges_e": {"K": 0.89, "H": 0.67, "P": 3.87, "O": -1.52}, "charges_of_unlike_sites_e": {"O1": -1.58, "O2": -1.53, "O3": -1.53, "O4": -1.49, "O5": -1.55, "O6": -1.5, "O7": -1.5, "O8": -1.52}, "mean_basin_volumes_Å3": {"K": 19.8, "H": 1.2, "P": 2.9, "O": 17.8}}, "structure": {"cell": {"a": 7.127, "b": 7.342, "c": 7.441, "alpha": 88.03, "beta": 86.87, "gamma": 87.86}, "sites": [["K", "2i", 0.0704, 0.3204, 0.6922], ["K", "2i", 0.3576, 0.252, 0.2044], ["H", "1a", 0, 0, 0], ["H", "1h", 0.5, 0.5, 0.5], ["H", "2i", 0.2715, 0.6287, 0.0058], ["H", "2i", 0.2812, 0.9161, 0.5165], ["H", "2i", 0.3535, 0.066, 0.7987], ["P", "2i", 0.1153, 0.7762, 0.7939], ["P", "2i", 0.4263, 0.7464, 0.3036], ["O", "2i", 0.0072, 0.6909, 0.6539], ["O", "2i", 0.0108, 0.1545, 0.0449], ["O", "2i", 0.239, 0.9311, 0.7147], ["O", "2i", 0.2529, 0.6201, 0.8735], ["O", "2i", 0.3052, 0.6192, 0.2126], ["O", "2i", 0.3111, 0.9159, 0.3796], ["O", "2i", 0.4324, 0.1684, 0.8433], ["O", "2i", 0.4635, 0.3455, 0.5441]], "relaxed_in": "r²SCAN", "starting_structure": "a calculated one from the Materials Project"}, "ground_state": {"method": "r²SCAN", "program": "our DFT code", "energy_above_hull_meV_per_atom": 7, "magnetic_order": "none"}, "notes_on_the_results": {"notes": ["The remaining notes are on the crystal's structure and ground state.", "The crystal lies 7 meV per atom above another structure of this formula, a measured one (COD 1008175) in space group Fdd2."]}, "run_times": {"this_property": ["Our DFT code, r²SCAN single point with Bader charges (32 atoms, 108 k-points): 30 s on 16 vCPUs (AMD EPYC)."]}}